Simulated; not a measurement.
{"formula": "GeBr2F10", "space_group": "P2_1/c", "property": "electronic permittivity and Born charges", "method": {"name": "HSE06 perturbation theory, with the ions held, on the structure from r²SCAN+rVV10", "program": "dft", "known_error": "In our tests of HSE06 on 19 crystals without moments, the electronic permittivity was typically 2% from the measured one, and at worst 35% too low."}, "notes": ["The indices and the reflectance, at normal incidence, hold well below the gap and above the vibrations, and the polarisability is by Clausius and Mossotti's relation. A single permittivity is a mean over directions, and the single index and the reflectance follow from the mean electronic permittivity. The principal indices are listed lowest first, and the birefringence is their spread.", "Tensors have x along a and y in the plane of a and b, and a Born tensor is that of the atom at its site's listed position, with a row for each direction of the field. An element's sites are numbered in the structure's order.", "The structure's stability wasn't tested in HSE06.", "The remaining notes are on the crystal's structure and ground state.", "The gap of a halide in r²SCAN+rVV10 is typically 25 to 35% too narrow, by our tests."], "values": {"electronic_permittivity": 2.36, "refractive_index": 1.54, "principal_refractive_indices": [1.476, 1.501, 1.626], "birefringence": 0.15, "reflectance_below_the_gap": 0.045, "electronic_polarisability_Å3_per_formula_unit": 13.7, "electronic_permittivity_tensor": [[2.56, 0, 0.16], [0, 2.18, 0], [0.16, 0, 2.34]], "born_charges_e": [{"site": "Ge", "mean": 3.93, "tensor": [[4.4, -0.74, -0.99], [-0.19, 3.71, -0.75], [0.53, -0.43, 3.69]]}, {"site": "Br", "mean": 2.83, "tensor": [[3.47, 0.56, 0.77], [0.72, 2.14, -0.89], [0.52, -0.75, 2.88]]}, {"site": "F1", "mean": -0.68, "tensor": [[-0.6, 0.26, -0.58], [0.11, -0.4, 0.32], [-0.38, 0.37, -1.03]]}, {"site": "F2", "mean": -1.23, "tensor": [[-1.59, -0.57, 0.67], [-0.65, -0.99, 0.4], [0.38, 0.22, -1.12]]}, {"site": "F3", "mean": -1.27, "tensor": [[-1.56, -0.75, -0.66], [-0.59, -0.99, -0.4], [-0.77, -0.4, -1.27]]}, {"site": "F4", "mean": -0.94, "tensor": [[-0.92, -0.09, 0.05], [-0.16, -0.99, -0.05], [-0.15, -0.18, -0.91]]}, {"site": "F5", "mean": -0.68, "tensor": [[-1.01, 0.55, 0.26], [0.53, -0.64, -0.28], [0.14, -0.18, -0.39]]}]}, "structure": {"cell": {"a": 5.045, "b": 12.551, "c": 6.46, "beta": 115.41}, "sites": [["Ge", "2a", 0, 0, 0], ["Br", "4e", 0.317, 0.1374, 0.6628], ["F", "4e", 0.0104, 0.1823, 0.4226], ["F", "4e", -0.0093, 0.0403, 0.7229], ["F", "4e", 0.2873, 0.5979, 0.5358], ["F", "4e", 0.2692, 0.0951, 0.1425], ["F", "4e", 0.4469, 0.7141, 0.9101]], "relaxed_in": "r²SCAN+rVV10", "starting_structure": "a calculated one from the Materials Project"}, "ground_state": {"method": "r²SCAN+rVV10", "program": "dft", "energy_above_hull_meV_per_atom": 0, "magnetic_order": "none"}, "run_times": {"this_property": ["HSE06 single point (26 atoms, 8 k-points): 17 s on 16 vCPUs (AMD EPYC).", "HSE06 DFPT permittivity and Born charges with their ground state (26 atoms, 8 k-points, further k-points of its own for the field's response): 73 s on 16 vCPUs (AMD EPYC).", "Together these used 24 vCPU-minutes."]}}